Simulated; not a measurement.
{"formula": "Sr2NiAsO6", "space_group": "Fm-3m", "property": "magnetic moments under pressure", "method": {"name": "r²SCAN+U (U = 2.4 eV on Ni), from cells of slightly less and more volume with the shape and atoms relaxed, at 0 K", "program": "dft", "known_error": "In our tests of r²SCAN on three strongly magnetic metals, the net moment's fall with pressure was within 12% of the measured one in two of them, but three times too small in YFe₂, and in 29 crystals whose d ln m/d ln V was 1 or more, another meta-GGA found no magnetic order in half, and typically differed by a factor of two in the rest."}, "notes": ["The remaining notes are on the crystal's structure and ground state.", "r²SCAN+U can choose the wrong magnetic order, or give one to a crystal that really has none."], "caution": "Some of these results are doubtful; see the notes after them.", "structure": {"cell": {"a": 7.735}, "sites": [["Sr", "8c", 0.25, 0.25, 0.25], ["Ni", "4a", 0, 0, 0], ["As", "4b", 0.5, 0.5, 0.5], ["O", "24e", 0.2642, 0, 0]], "relaxed_in": "r²SCAN+U (U = 2.4 eV on Ni)", "starting_structure": "a guess, made by putting other elements into a known structure and scaling its cell"}, "values": {"log_moment_slope_with_log_volume": 0.06, "hydrostatic_bulk_modulus_GPa": 141}, "ground_state": {"method": "r²SCAN+U", "program": "dft", "energy_above_hull_meV_per_atom": 164, "magnetic_order": "ferromagnetic"}, "notes_on_the_results": {"notes": ["With 2% less and more volume (steps of 0.02 in ln V), and the shape and atoms relaxed, in the same magnetic order, the pressure changes by +2.95 and −2.71 GPa, which is a bulk modulus of 141 GPa.", "The integral of the spin density's size, which is 0.31 μB per atom, changes by −0.13% when squeezed and by +0.12% when stretched, so d ln m/d ln V is 0.06. The net moment doesn't change.", "Its elastic constants didn't settle whether the structure is mechanically stable, and these results are for it with its symmetry kept.", "The remaining notes are on the crystal's structure and ground state.", "The crystal's relaxation began in space group I4/m with 10 atoms in the primitive cell, and ended within 0.03 Å of the higher symmetry of space group Fm-3m.", "The Ni ions lie on a symmetry axis and, by a rough count from the net moment, may have their d level partly filled. Uniform strains that split it led to no clearly lower state, but no run started from a Jahn–Teller distortion that alternates from ion to ion. So r²SCAN+U could have missed a gap that needs such a distortion, or an order of the orbitals or charges.", "The crystal comes out as a metal with its U, which suits insulators: a U favours moments, and an order of charges or orbitals that would open a gap can be missed."]}, "run_times": {"this_property": ["r²SCAN+U relaxation in a fixed cell, 7 runs (10 atoms, 9×9×9 k-mesh, spin-polarised): from 18 s (2 steps) to 25 s (4 steps) on 16 vCPUs (AMD EPYC), summing to 2.5 min."]}}